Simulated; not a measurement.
{"formula": "AgNiO(AsO4)", "space_group": "P-1", "property": "magnetic ground state among collinear orders", "method": {"name": "r²SCAN+U (U = 2.4 eV on Ni)", "program": "dft", "known_error": "On oxides and halides with a U in our tests, it told rightly whether a magnet has a net moment or is an antiferromagnet in 158 of 184, missed measured ordered moments by 0.3 μB on average, and gave an order to 10 of 11 that really have none. Its competing phases and elements may have used one too. Put on one zero, their energies agreed within 0.13 meV per atom in nine of ten, but about one magnetic run in fifty ended in another state."}, "notes": ["The moments are spins alone, and a site's is that within a sphere whose radius is about 0.4 of its atom's shortest bond.", "A label such as O1 counts that element's sites, in the structure's order."], "caution": "Some of these results are doubtful; see the notes after them.", "structure": {"cell": {"a": 5.02, "b": 6.524, "c": 6.723, "alpha": 109.74, "beta": 99.63, "gamma": 105.07}, "sites": [["Ag", "2i", 0.107, 0.0437, 0.2701], ["Ni", "2i", 0.3383, 0.7519, 0.8725], ["As", "2i", 0.3264, 0.6044, 0.3062], ["O", "2i", 0.0612, 0.3733, 0.3008], ["O", "2i", 0.186, 0.7241, 0.1451], ["O", "2i", 0.2901, 0.0449, 0.9511], ["O", "2i", 0.3946, 0.459, 0.7708], ["O", "2i", 0.4433, 0.7982, 0.5741]], "relaxed_in": "r²SCAN+U (U = 2.4 eV on Ni)", "starting_structure": "a calculated one from the Open Quantum Materials Database"}, "values": {"magnetic_order": "antiferromagnetic", "kind_of_order_is_decided_in_this_method": true, "net_moment_μB_per_formula_unit": 0.0, "site_moments_μB": {"Ag": [0.33, -0.33], "Ni": [1.31, -1.31], "O1": [0.04, -0.04], "O2": [0.05, -0.05], "O3": [0.13, -0.13], "O4": [0.03, -0.03], "O5": [0.06, -0.06]}, "list_of_orders": [{"order": "the ground state's order (spins opposed in none of the Ni–Ni pairs at 2.94 Å, none at 4.69 Å, none at 4.99 Å, all at 5.01 Å and all at 5.03 Å)", "energy_meV_per_magnetic_atom": -23}, {"order": "spins opposed in none of the Ni–Ni pairs at 2.94 Å, all at 4.69 Å, all at 4.99 Å, none at 5.01 Å and all at 5.03 Å", "energy_meV_per_magnetic_atom": -22}, {"order": "spins opposed in none of the Ni–Ni pairs at 2.94 Å, none at 4.69 Å, all at 4.99 Å, none at 5.01 Å and none at 5.03 Å", "energy_meV_per_magnetic_atom": -17.6}, {"order": "spins opposed in none of the Ni–Ni pairs at 2.94 Å, all at 4.69 Å, none at 4.99 Å, all at 5.01 Å and none at 5.03 Å", "energy_meV_per_magnetic_atom": -16.2}, {"order": "parallel spins", "energy_meV_per_magnetic_atom": 0}, {"order": "spins opposed in all of the Ni–Ni pairs at 2.94 Å, none at 4.69 Å, none at 4.99 Å, all at 5.01 Å and all at 5.03 Å", "energy_meV_per_magnetic_atom": 19.6}]}, "ground_state": {"method": "r²SCAN+U", "program": "dft", "energy_above_hull_meV_per_atom": 120}, "notes_on_the_results": {"notes": ["By their coarse meshes of k-points, the list's energies can be several meV off.", "Spins are parallel out to 4.98 Å, and opposed in all of the Ni–Ni pairs at 5.02 Å and in all at 5.37 Å. The spins form alternating (1 0 −1) layers, 4.3 Å apart. The pairs that O bridges at over 140° are Ag–O–Ni at 3.87 Å (154°), all parallel.", "This is the lowest state found from 18 collinear starts. The list's distances and energies, per Ni, are from rougher runs with fewer k-points, on the structure relaxed from parallel spins. With the two compared states relaxed and with the full k-points, this state lies 25 meV per Ni below parallel spins. The list leaves out further states, from −14.3 up.", "The electrons with a U may settle in several states, and this is the lowest that a search found in this cell.", "The crystal has moments on Ag, which has no U, and in our tests on such compounds the gap in r²SCAN+U was typically a third of HSE06's."]}}